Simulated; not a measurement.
{"formula": "BaLaF5", "space_group": "P4/mmm", "property": "relaxed structure and formation energy", "method": {"name": "r²SCAN", "program": "dft", "known_error": "On oxides and halides in our tests, it missed measured formation enthalpies by 0.07 eV per atom and volumes by 1% on average. Its competing phases and elements may have used any of our builds. Put on one zero, their energies agreed within 0.13 meV per atom in nine of ten, but about one magnetic run in fifty ended in another state."}, "notes": ["A learned potential took the relaxation's first steps, and DFT finished it. No distortion of lower symmetry was looked for, except any that an order of spins or orbitals brings, so the crystal may be unstable against one.", "The hull is built from a list of measured and predicted phases of these elements, in the same method. Most of those were relaxed by a learned potential and then loosely by DFT, which in a few left the potential's cell as it was.", "A label such as F1 counts that element's sites, in the structure's order.", "The formation energy is relative to bcc Ba, double hcp La and F₂ molecules.", "The gap of a halide in r²SCAN is typically 25 to 35% too narrow, by our tests."], "values": {"formation_energy_eV_per_atom": -4.352, "energy_above_hull_meV_per_atom": 29, "cohesive_energy_eV_per_atom": 5.83, "band_gap_eV": 6.22, "gap_is_direct": false, "least_direct_gap_eV": 6.29, "density_g_per_cm3": 5.66, "volume_Å3_per_atom": 15.55, "magnetic_order": "none", "dimensions_of_bonding": 3, "is_polar": false, "nearest_neighbours_Å": {"La–F": 2.42, "Ba–F": 2.83, "F–F": 2.83}, "neighbours": {"Ba": "12 F (8 at 2.83 and 4 at 2.88 Å) [BaF₁₂ cuboctahedron]", "La": "8 F at 2.42 Å [LaF₈ cube]", "F1": "8 F at 2.83 Å and 4 Ba at 2.88 Å", "F2": "2 La at 2.42 Å (115° apart) and 2 Ba at 2.83 Å"}, "lowest_mixture_of_other_formulas": [{"formula": "Ba4La3F17", "space_group": "P1", "share_of_atoms": 0.857, "formation_energy_eV_per_atom": -4.361, "structure_is_by_analogy": true}, {"formula": "LaF3", "space_group": "P-3c1", "share_of_atoms": 0.143, "formation_energy_eV_per_atom": -4.508, "structure_is_from": "the Materials Project"}], "energy_above_that_mixture_meV_per_atom": 29}, "structure": {"cell": {"a": 4.077, "c": 6.548}, "sites": [["Ba", "1a", 0, 0, 0], ["La", "1d", 0.5, 0.5, 0.5], ["F", "1c", 0.5, 0.5, 0], ["F", "4i", 0, 0.5, 0.3]], "relaxed_in": "r²SCAN", "before_relaxation": {"source": "a calculated one from the Alexandria database", "space_group": "P4/mmm", "cell": {"a": 4.094, "c": 6.711}, "sites": [["Ba", "1a", 0, 0, 0], ["La", "1d", 0.5, 0.5, 0.5], ["F", "1c", 0.5, 0.5, 0], ["F", "4i", 0, 0.5, 0.3034]]}}, "notes_on_the_results": {"notes": ["Through its 12 F, Ba shares faces with 4 Ba, edges with 8 La, and corners with 4 Ba. Through its 8 F, La shares edges with 8 Ba and 4 La.", "Another structure of this formula, one built by analogy with a form of BaYF₅, in space group C2/c, is level with the crystal, and its volume is about 6% larger.", "No moments survive from a start with parallel spins.", "The band gap is indirect, from Γ to X. The least direct gap lies at X."]}, "run_times": {"relaxation_and_ground_state": ["The learned potential PET-MAD, first guess at the structure, which DFT may not use (7 atoms): 11 s on 4 vCPUs (Intel Xeon).", "r²SCAN single point, 2 runs (7 atoms): 12 s (96 k-points, spin-polarised) and 14 s (384 k-points) on 4 vCPUs (AMD EPYC).", "r²SCAN relaxation (7 atoms, 96 k-points, 5 steps): 9 s on 4 vCPUs (AMD EPYC).", "r²SCAN single point with band energies, 3 runs (7 atoms, 96 k-points): from 7 s (bands at 7 k-points) to 17 s (bands at 78 k-points) on 4 vCPUs (AMD EPYC), summing to 34 s.", "Together these used 5.3 vCPU-minutes."]}}